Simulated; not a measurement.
{"formula": "Y3CuSi3", "space_group": "C2/m", "property": "Bader charges", "method": {"name": "r²SCAN, with Bader's analysis of the density", "program": "our DFT code", "known_error": "In our tests on over 100 crystals, our DFT code's and VASP's mean charges of an element differed by 0.01 e in the median, and by about 0.3 e at most, in perchlorates, where our DFT code's match a calculation with all the electrons."}, "notes": ["Sites are numbered by element in the order of the structure's list, and are given only where an element's atoms differ by 0.05 e or more.", "A Bader charge is not an oxidation state: in a salt it's usually smaller, and in an alloy it also counts how the atoms share the space.", "Our own script averages the atoms' charges, and gives any maximum of the density on a bond between two like atoms of a non-metal or metalloid to those atoms.", "Electrons between the atoms, as in an electride, count as an atom's unless the density has a maximum there."], "caution": "The crystal's structure or ground state is in some doubt; see the notes after the results.", "values": {"mean_charges_e": {"Y": 1.54, "Cu": -0.52, "Si": -1.37}, "charges_of_unlike_sites_e": {"Y1": 1.61, "Y2": 1.5, "Y3": 1.52, "Si1": -0.96, "Si2": -1.57, "Si3": -1.57}, "mean_basin_volumes_Å3": {"Y": 16.3, "Cu": 16.6, "Si": 24.9}}, "structure": {"cell": {"a": 10.428, "b": 4.223, "c": 13.632, "beta": 110.77}, "sites": [["Y", "4i", 0.034, 0, 0.3802], ["Y", "4i", 0.1034, 0, 0.9228], ["Y", "4i", 0.247, 0, 0.2242], ["Cu", "4i", 0.2532, 0, 0.6004], ["Si", "4i", 0.3694, 0, 0.456], ["Si", "4i", 0.3892, 0, 0.9246], ["Si", "4i", 0.4565, 0, 0.7675]], "relaxed_in": "r²SCAN", "starting_structure": "a calculated one from the Alexandria database"}, "ground_state": {"method": "r²SCAN", "program": "our DFT code", "energy_above_hull_meV_per_atom": 31, "magnetic_order": "antiferromagnetic"}, "notes_on_the_results": {"notes": ["The remaining notes are on the crystal's structure and ground state.", "Only some starts reach its moments, and DFT often gives such a metal moments that the real one lacks, so this one's may not be real."]}, "run_times": {"this_property": ["Our DFT code, r²SCAN single point with Bader charges (14 atoms, 400 k-points, spin-polarised): 3.6 min on 16 vCPUs (AMD EPYC)."]}}